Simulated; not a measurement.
{"formula": "MgTi5In2", "space_group": "Amm2", "property": "relaxed structure and formation energy", "method": {"name": "r²SCAN", "program": "dft", "known_error": "On alloys and other crystals with few anions or none in our tests, it missed measured formation enthalpies by 0.05 eV per atom and volumes by 1.5% on average. Its competing phases and elements may have used any of our builds. Put on one zero, their energies agreed within 0.13 meV per atom in nine of ten, but about one magnetic run in fifty ended in another state."}, "notes": ["A learned potential took the relaxation's first steps, and DFT finished it. No distortion of lower symmetry was looked for, except any that an order of spins or orbitals brings, so the crystal may be unstable against one.", "The hull is built from a list of measured and predicted phases of these elements, in the same method. Most of those were relaxed by a learned potential and then loosely by DFT, which in a few left the potential's cell as it was.", "In our tests the cohesive energies of 22 transition metals missed by 0.4 eV per atom on average, and a compound carries its elements' errors in proportion.", "The states at the Fermi level are averaged over about 0.1 eV.", "A label such as Ti1 counts that element's sites, in the structure's order.", "The formation energy is relative to hcp Mg, ω-Ti (lower in r²SCAN than its usual form) and tetragonal In.", "Our list of phases has no other structure of this formula, so none was compared.", "r²SCAN can give a metal moments that are too large, or that the real one lacks, and can choose the wrong order."], "structure": {"cell": {"a": 4.812, "b": 5.916, "c": 10.655}, "sites": [["Mg", "2a", 0, 0, 0], ["Ti", "2b", 0.5, 0, 0.3488], ["Ti", "4d", 0, 0.2332, 0.249], ["Ti", "4e", 0.5, 0.2569, 0.6057], ["In", "2a", 0, 0, 0.5073], ["In", "2b", 0.5, 0, 0.8439]], "relaxed_in": "r²SCAN", "before_relaxation": {"source": "a calculated one from the Open Quantum Materials Database", "space_group": "Amm2", "cell": {"a": 4.779, "b": 5.96, "c": 10.344}, "sites": [["Mg", "2a", 0, 0, 0], ["Ti", "2b", 0.5, 0, 0.3229], ["Ti", "4d", 0, 0.2386, 0.2478], ["Ti", "4e", 0.5, 0.2435, 0.5898], ["In", "2a", 0, 0, 0.4991], ["In", "2b", 0.5, 0, 0.835]]}}, "values": {"formation_energy_eV_per_atom": -0.158, "energy_above_hull_meV_per_atom": 25, "cohesive_energy_eV_per_atom": 3.9, "band_gap_eV": 0.0, "states_at_fermi_level_per_eV_per_atom": 0.47, "unenhanced_sommerfeld_coefficient_mJ_per_K2_per_mol_of_atoms": 1.12, "density_g_per_cm3": 5.4, "volume_Å3_per_atom": 18.96, "magnetic_order": "ferromagnetic", "kind_of_order_is_decided_in_this_method": true, "net_moment_μB_per_formula_unit": 6.54, "dimensions_of_bonding": 3, "is_polar": true, "nearest_neighbours_Å": {"Ti–Ti": 2.76, "Mg–In": 2.92, "Ti–In": 2.94}, "neighbours": {"Mg": "4 In (2 at 2.92 and 2 at 2.96 Å) and 8 Ti (2 at 2.99, 4 at 3.02 and 2 at 3.11 Å) [anticuboctahedron]", "Ti1": "4 In (2 at 2.94 and 2 at 2.96 Å) and 8 Ti (2 at 2.96, 4 at 2.97 and 2 at 3.13 Å) [anticuboctahedron]", "Ti2": "6 Ti at 2.76 to 3.16 Å, 2 Mg at 2.99 and 3.11 Å and 4 In (1 at 3.02, 2 at 3.05 and 1 at 3.08 Å) [anticuboctahedron]", "Ti3": "6 Ti at 2.85 to 3.13 Å, 4 In (1 at 2.96, 2 at 3.03 and 1 at 3.14 Å) and 2 Mg at 3.02 Å [anticuboctahedron]", "In1": "10 Ti at 2.94 to 3.08 Å and 2 Mg at 2.96 Å [anticuboctahedron]", "In2": "2 Mg at 2.92 Å and 10 Ti (4 at 2.96, 4 at 3.05 and 2 at 3.14 Å) [anticuboctahedron]"}, "lowest_mixture_of_other_formulas": [{"formula": "Ti3In", "space_group": "I4/mmm", "share_of_atoms": 0.5, "formation_energy_eV_per_atom": -0.197, "structure_is_from": "the Materials Project"}, {"formula": "Ti2In", "space_group": "I4/mmm", "share_of_atoms": 0.375, "formation_energy_eV_per_atom": -0.227, "structure_is_from": "OQMD"}, {"formula": "Mg", "share_of_atoms": 0.125}], "energy_above_that_mixture_meV_per_atom": 25}, "run_times": {"relaxation_and_ground_state": ["The learned potential PET-MAD, first guess at the structure, which DFT may not use (8 atoms): 9 s on 4 vCPUs (Intel Xeon).", "r²SCAN single point, 9 runs (8 atoms): from 13 s (252 k-points, light settings) to 33 s (252 k-points, spin-polarised, light settings) on 4 vCPUs (AMD EPYC), summing to 3.4 min.", "r²SCAN single point, 19 runs (spin-polarised): from 13 s (16 atoms, 120 k-points, light settings) to 69 s (16 atoms, 300 k-points) on 16 vCPUs (AMD EPYC), summing to 8.0 min.", "r²SCAN relaxation, 3 runs (spin-polarised): from 24 s (8 atoms, 280 k-points, 6 steps) to 46 s (16 atoms, 120 k-points, 7 steps) on 16 vCPUs (AMD EPYC), summing to 1.8 min.", "r²SCAN single point with band energies (8 atoms, 600 k-points, bands at 252 k-points, spin-polarised): 33 s on 16 vCPUs (AMD EPYC).", "Together these used 3.0 vCPU-hours."]}}